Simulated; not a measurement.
{"formula": "LaYPt10", "space_group": "Pmmm", "property": "Bader charges", "method": {"name": "r²SCAN, with Bader's analysis of the density", "program": "our DFT code", "known_error": "In our tests on over 100 crystals, our DFT code's and VASP's mean charges of an element differed by 0.01 e in the median, and by about 0.3 e at most, in perchlorates, where our DFT code's match a calculation with all the electrons."}, "notes": ["Sites are numbered by element in the order of the structure's list, and are given only where an element's atoms differ by 0.05 e or more.", "A Bader charge is not an oxidation state: in a salt it's usually smaller, and in an alloy it also counts how the atoms share the space.", "Our own script averages the atoms' charges, and gives any maximum of the density on a bond between two like atoms of a non-metal or metalloid to those atoms.", "Electrons between the atoms, as in an electride, count as an atom's unless the density has a maximum there.", "The values leave out spin–orbit coupling."], "structure": {"cell": {"a": 4.419, "b": 5.362, "c": 9.296}, "sites": [["La", "1a", 0, 0, 0], ["Y", "1g", 0, 0.5, 0.5], ["Pt", "1d", 0.5, 0, 0.5], ["Pt", "1f", 0.5, 0.5, 0], ["Pt", "2q", 0, 0, 0.3374], ["Pt", "2r", 0, 0.5, 0.1715], ["Pt", "4v", 0.5, 0.2512, 0.253]], "relaxed_in": "r²SCAN", "starting_structure": "a calculated one from the Alexandria database"}, "values": {"mean_charges_e": {"La": 1.8, "Y": 1.98, "Pt": -0.38}, "charges_of_unlike_sites_e": {"Pt1": -0.33, "Pt2": -0.35, "Pt3": -0.44, "Pt4": -0.43, "Pt5": -0.34}, "mean_basin_volumes_Å3": {"La": 19.9, "Y": 15.1, "Pt": 18.5}}, "ground_state": {"method": "r²SCAN", "program": "our DFT code", "energy_above_hull_meV_per_atom": 1, "magnetic_order": "none"}, "run_times": {"this_property": ["Our DFT code, r²SCAN single point with Bader charges (12 atoms, 392 k-points): 75 s on 4 vCPUs (AMD EPYC)."]}}